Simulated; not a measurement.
{"formula": "AgScP2S6", "space_group": "P-31c", "property": "point defect", "of": {"defect": "Br on S's site"}, "method": {"name": "r²SCAN+rVV10 supercell at one k-point, searched from several starting structures in PBEsol, corrected for its size, and set against HSE06's band edges", "program": "VASP 6.6.1, with our DFT code for the band edges and the permittivity, and pydefect 0.10.1 for the correction", "known_error": "Twenty donors' levels were 0.15 eV from measured ones on average, but the seven deeper than 0.1 eV were 0.4 off and the worst 1.4; formation energies were 0.5 eV off for Schottky and Frenkel pairs, nearly all in halides, and a like calculation of neutral oxygen vacancies was 0.8 eV off."}, "notes": ["Charges from +1 to −1 were calculated, in a supercell of 60 atoms whose images lie 10.7 Å apart. There, at one mean-value k-point, away from Γ, VASP relaxed nine defect structures with PBEsol, and then, with r²SCAN+rVV10, the best at each charge that the defect held. A relaxation stops, often at its first step in the second functional, once it is predicted to gain under 4 meV more in the first or 8 meV in the second, and that gain is counted. One that runs out of steps may have up to 50 meV left. The size correction (after Kumagai and Oba) uses a static permittivity of 5.4 to 12.4 by axis.", "Br₂ is taken as no richer than at 1000 K and 1 bar, and all else is at 0 K.", "The remaining notes are on the crystal's structure and ground state.", "r²SCAN+rVV10 puts Cu's and Ag's filled d levels too high, so such a compound's gap is typically 0.6 to 1.1 eV too narrow, and can close."], "caution": "Some of these results are doubtful; see the notes after them.", "values": {"host_band_gap_eV": 2.96, "stable_charges": [1, -1], "further_charges_may_be_stable": true, "transition_levels": [{"charges": "+1/-1", "above_valence_band_eV": 1.57, "below_conduction_band_eV": 1.39}], "formation_energy_with_fermi_level_at_valence_band_top_eV": {"+1": 0.05, "0": 1.62, "-1": 3.18}, "formation_energy_with_fermi_level_in_mid_gap_eV": 1.53, "growth_for_these_energies": {"favours_the_defect": "most", "chemical_potentials_from_elements_at_0_K_eV": {"Br": -1.08, "S": -0.5}, "in_equilibrium_with": ["Br₂ gas at 1000 K and 1 bar", "solid AgP₂ from the Materials Project", "solid Sc₂S₃ from the Materials Project"]}, "capture_of_a_carrier": {"charge_before": -1, "captures": "hole", "zero_phonon_line_eV": 1.56, "relaxation_energy_eV": 0.73, "mean_phonon_energy_meV": 24, "huang_rhys_factor": null, "classical_barrier_to_nonradiative_capture_eV": 0.23, "emission_peak_if_radiative_eV": 0.83, "emission_width_at_300_K_eV": 0.47}}, "structure": {"cell": {"a": 6.163, "c": 12.914}, "sites": [["Ag", "2c", "1/3", "2/3", 0.25], ["Sc", "2a", 0, 0, 0.25], ["P", "4f", "1/3", "2/3", 0.6644], ["S", "12i", 0.0303, 0.3383, 0.6209]], "relaxed_in": "r²SCAN+rVV10", "starting_structure": "a measured one from the Crystallography Open Database"}, "ground_state": {"method": "r²SCAN+rVV10", "program": "our DFT code", "energy_above_hull_meV_per_atom": 0, "magnetic_order": "none"}, "notes_on_the_results": {"notes": ["Aligned by the mean electrostatic potential, HSE06's valence-band top lies 0.46 eV below r²SCAN+rVV10's, and its conduction-band bottom 0.35 eV above r²SCAN+rVV10's, whose gap is 2.16 eV with the supercell's settings. Unless it is said below, a deep level stays put while those edges move, so its depth changes by that edge's shift.", "The level (+1/−1) takes more than one electron at once, but there the charge 0 lies 0.01 eV higher, so near that a negative U isn't shown.", "At a charge of +1, it has 1 P at 2.31 Å and 1 Sc at 2.80 Å, where S had 1 P at 2.03 Å and 1 Sc at 2.60 Å. At a charge of −1, it has 1 Sc at 2.52 Å and 1 Ag at 2.92 Å, where S had 1 P at 2.03 Å, 1 Sc at 2.60 Å and 1 Ag at 2.78 Å (of which 1 P is now 3.45 Å away), and one P atom has moved 1.2 Å away from the defect's site.", "At a charge of −1 the defect can capture a hole from the valence-band top, which frees 1.56 eV. The atoms then move, by 10.4 amu^½ Å in mass-weighted distance, and give 0.73 eV to phonons, so the emission peaks at 0.83 eV. Of that relaxation, 0.10 eV is the correction for the cell's size, mostly for the ions' polarisation beyond it. The motion and its forces are only those within the cell. By the forces that set off that motion, the phonons' mean energy is 24 meV, and so the Huang–Rhys factor is 31. That makes the band 0.31 eV wide at half its height in the cold, and 0.47 eV at 300 K. The two states' parabolas cross 0.23 eV up, which is the classical barrier to capture without light. Any error in HSE06's gap passes into these energies. This capture is at the level (0/−1), 1.56 eV above the valence-band top and 1.40 eV below the conduction-band bottom. That isn't among the levels above, since the state at a charge of 0 misses being stable by 0.01 eV where it comes nearest. In that state, with one unpaired electron and 59% of the atoms' spin on one P and one Br, it has 1 Sc at 2.59 Å, 1 P at 2.69 Å and 1 Ag at 3.10 Å, where S had 1 P at 2.03 Å, 1 Sc at 2.60 Å and 1 Ag at 2.78 Å, and lies 0.4 Å off the site. Stiff modes rule the phonons' mean energy, and far softer ones the atoms' motion, so that Huang–Rhys factor can't be trusted. The hole is taken from its band's edge, though by this method it first traps itself in this crystal, by perhaps 0.20 eV, which would lower the zero-phonon line by as much. In our tests in GaN, this method's emission peaks were 0.15 to 0.9 eV too low.", "Only the nearest neighbours are listed, so longer bonds may be left out. HSE06 often makes so wide a gap too narrow, by a few tenths of an eV or, in the widest, by over 2 eV, so levels may lie further from one edge or both than is given, and one just inside the true gap may be missed. The edges' error also passes into the formation energies of charged states, and of those with a shallow or localised carrier."]}, "run_times": {"this_property": ["Our DFT code, r²SCAN single point, 2 runs (20 atoms): 9 s (32 k-points) and 14 s (108 k-points) on 4 vCPUs (AMD EPYC).", "Our DFT code, r²SCAN single point with band energies, 3 runs (20 atoms, 32 k-points): from 7 s (bands at 31 k-points) to 9 s (bands at 26 k-points) on 16 vCPUs (AMD EPYC), summing to 24 s.", "Our DFT code, r²SCAN single point with band energies (20 atoms, 75 k-points, bands at 4 k-points): 10 s on 4 vCPUs (AMD EPYC).", "Our DFT code, HSE06 single point with band energies (20 atoms, 32 k-points, bands at 4 k-points): 1.7 min on 16 vCPUs (AMD EPYC).", "Our DFT code, r²SCAN DFPT Γ-point phonons, permittivity and Born charges with their ground state (20 atoms, 48 k-points, further k-points of its own for the field's response): 64 s on 16 vCPUs (AMD EPYC).", "pydefect, finite-size charge corrections, 9 runs: 2 to 3 s each on 4 vCPUs (AMD EPYC), summing to 20 s.", "Its runs, timed or not, include those on the perfect crystal, and any on an element, but not those behind its hull of competing phases."]}}